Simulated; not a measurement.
{"formula": "Ga3AlSb4", "space_group": "P-43m", "property": "lattice thermal conductivity", "of": {"temperature_K": 600}, "method": {"name": "the phonons' Boltzmann equation with three-phonon, four-phonon and isotope scattering, and wave-like tunnelling between branches, on forces from r²SCAN+rVV10", "program": "The DFT code, phono3py 4.13 and FourPhonon 1.3, with our own scripts for the force constants", "known_error": "In our test of r²SCAN near 300 K on 44 crystals that are bonded in three dimensions, it lay typically 13% above single crystals' measured values and 50% above polycrystals', and one in ten was off by a factor of 2."}, "notes": ["The conductivity is the ordered model's. Scattering by disorder is left out, so the disordered alloy's may be several times lower, above all where it mixes unlike masses.", "The conductivity is a mean over directions, for the perfect lattice as it is at 0 K, whether or not that survives to this temperature.", "The force constants were fitted to the forces in 78 randomly displaced supercells, with Born charges found by perturbation theory with r²SCAN.", "The strongest bonds set the cubic forces' share, which says little of a loosely held atom.", "The carriers' medians are weighted by the heat that each mode carries, and that of the free path needn't be the product of the other two. These medians follow whichever modes still carry the heat, so more scattering can raise them.", "Branches are counted from the lowest at each wavevector.", "The phonons' mesh has 1,331 wavevectors, and a listed mode's share of the heat is that of all its equivalent wavevectors together. The modes nearest Γ also stand for the longer waves that the mesh misses, so their shares, and those of the lowest frequencies, depend on the mesh. The four-phonon rates are sampled at random, so the lifetime and share of a mode that is scattered mostly that way can be far off.", "Tunnelling between branches is in the conductivity, and is left out of the shares of the heat and of the medians. Tunnelling isn't calculated again for any figure in grains, with one isotope or without four-phonon scattering.", "The grains' walls are taken to scatter every phonon.", "Wavevectors q are in the reciprocal axes of the conventional cell.", "The values leave out spin–orbit coupling.", "The remaining notes are on the crystal's structure and ground state.", "Without spin–orbit coupling, a narrow gap in r²SCAN+rVV10 of a compound of Sb, Te, Hg or Tl can be too wide as well as too narrow.", "With spin–orbit coupling a gap in r²SCAN+rVV10 is usually too narrow, so it needn't be nearer the real one than the gap without."], "values": {"conductivity_W_per_m_K": 16, "isotopically_pure_conductivity_W_per_m_K": 16, "conductivity_in_100_nm_grains_W_per_m_K": 5.6, "lattice_thermal_diffusivity_mm2_per_s": 11, "isochoric_heat_capacity_MJ_per_m3_K": 1.42, "heat_carriers": {"median_free_path_nm": 380, "median_speed_km_per_s": 2.4, "median_lifetime_ps": 170, "percent_of_heat_capacity_that_carries_half_the_heat": 0.8}, "frequency_below_which_heat_is_carried_cm-1": {"50%": 37, "90%": 72}, "percent_of_heat_by_frequency_cm-1": {"0 to 30": 28, "30 to 40": 31, "40 to 50": 18, "50 to 60": 7, "60 to 70": 5, "70 to 80": 3, "80 to 90": 2, "90 to 100": 1, "over 100": 5}, "percent_of_heat_by_branch": {"1": 27, "2": 32, "3": 24, "4": 2, "5": 2, "6": 3, "7 to 24": 11}, "modes_that_carry_the_most_heat": [{"branch": 3, "at": "q = (1/11, 1/11, 0)", "equivalent_wavevectors": 12, "frequency_cm-1": 31, "speed_km_per_s": 4.3, "lifetime_ps": 320, "percent_of_heat": 9.2}, {"branch": 2, "at": "q = (2/11, 1/11, 0)", "equivalent_wavevectors": 24, "frequency_cm-1": 30, "speed_km_per_s": 2.5, "lifetime_ps": 310, "percent_of_heat": 5.0}, {"branch": 3, "at": "q = (1/11, 0, 0)", "equivalent_wavevectors": 6, "frequency_cm-1": 20, "speed_km_per_s": 4.1, "lifetime_ps": 300, "percent_of_heat": 4.6}, {"branch": 3, "at": "q = (1/11, 1/11, 1/11)", "equivalent_wavevectors": 8, "frequency_cm-1": 40, "speed_km_per_s": 4.5, "lifetime_ps": 170, "percent_of_heat": 3.3}, {"branch": 1, "at": "q = (2/11, 1/11, 0)", "equivalent_wavevectors": 24, "frequency_cm-1": 25, "speed_km_per_s": 2.5, "lifetime_ps": 200, "percent_of_heat": 3.1}, {"branch": 2, "at": "q = (2/11, 2/11, 1/11)", "equivalent_wavevectors": 24, "frequency_cm-1": 34, "speed_km_per_s": 2.4, "lifetime_ps": 220, "percent_of_heat": 3.0}, {"branch": 2, "at": "q = (2/11, 1/11, 1/11)", "equivalent_wavevectors": 24, "frequency_cm-1": 28, "speed_km_per_s": 2.0, "lifetime_ps": 300, "percent_of_heat": 2.9}, {"branch": 1, "at": "q = (2/11, 1/11, 1/11)", "equivalent_wavevectors": 24, "frequency_cm-1": 27, "speed_km_per_s": 2.3, "lifetime_ps": 210, "percent_of_heat": 2.9}], "heat_capacity_weighted_anharmonic_linewidth_percent_of_frequency": 1.2, "cubic_forces_at_classical_thermal_displacements_percent_of_harmonic": 24, "four_phonon_percent_of_heat_carrying_phonons_scattering": 35, "tunnelling_percent_of_conductivity": 1}, "structure": {"cell": {"a": 6.119}, "sites": [["Ga", "3c", 0, 0.5, 0.5], ["Al", "1a", 0, 0, 0], ["Sb", "4e", 0.2507, 0.2507, 0.2507]], "relaxed_in": "r²SCAN+rVV10", "starting_structure": "an ordered model of a disordered alloy, made by putting other elements into a structure from the Materials Project or the Crystallography Open Database and relaxing it with the learned potential PET-OMat"}, "ground_state": {"method": "r²SCAN+rVV10", "program": "dft", "energy_above_hull_meV_per_atom": 2, "magnetic_order": "none"}, "notes_on_the_results": {"notes": ["The conductivity would be 64% higher without four-phonon scattering, and unchanged in the relaxation-time approximation.", "Our own correction for the longest sound waves, which phono3py's mesh samples poorly, gives 11% of the conductivity.", "A separate calculation of its harmonic spectrum, by frozen waves, found no imaginary mode at its own wavevectors."]}, "run_times": {"this_property": ["Drawing of randomly displaced supercells: 1 s on 4 vCPUs (AMD EPYC).", "r²SCAN+rVV10 single point, 66 runs: from 6 s (24 atoms, 12 k-points) to 19 s (40 atoms, 18 k-points) on 16 vCPUs, summing to 12 min.", "r²SCAN+rVV10 single point, 16 runs: from 9 s (24 atoms, 2×2×2 k-mesh) to 22 s (32 atoms, 6 k-points) on 4 vCPUs (AMD EPYC), summing to 4.4 min.", "r²SCAN DFPT permittivity and Born charges with their ground state (8 atoms, 256 k-points, 256-point k-mesh for the density and further k-points of its own for the field's response): 25 s on 16 vCPUs (AMD EPYC).", "phono3py and FourPhonon, phonon Boltzmann transport with three-phonon scattering and randomly sampled four-phonon processes, after a fit of force constants to given forces (8 atoms, 1,331 three-phonon q-points): 60 s on 16 vCPUs (Intel Xeon).", "Together these used 3.8 vCPU-hours."]}}